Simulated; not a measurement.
{"formula": "AmP7", "space_group": "P2_1/c", "property": "magnetic ground state among collinear orders", "method": {"name": "r²SCAN", "program": "dft", "known_error": "On compounds of Ce, Yb and the actinides in our tests, it told rightly whether a magnet has a net moment or is an antiferromagnet in 29 of 41, and gave moments to 30 of 43 that have no magnetic order."}, "notes": ["The moments are spins alone, and a site's is that within a sphere whose radius is about 0.4 of its atom's shortest bond.", "The values with spin–orbit coupling rest on a further run, with no atom moved and the spins started along c. All the others leave it out.", "Nearly all the compounds of Am from which the hull is built are copies of like elements' compounds, so a missing competing phase is likelier than usual.", "A partly filled 5f shell has several states in r²SCAN, and a calculation can end in one that is up to 0.1 eV per atom above the lowest, with another gap and another ranking of the magnetic orders. In our tests against measurement, r²SCAN bound trivalent americium too weakly, by about 0.8 eV for each Am atom, and tetravalent by 0.4. So it can make americium divalent where it really isn't.", "The moments on americium are the spins alone, without the orbital moment. In trivalent americium, the usual kind, the orbital moment cancels the spin, so americium may really have no moment.", "The ground state's band edges weren't searched for again with spin–orbit coupling, so its gap with that may be too wide. The ground state's two gaps alone don't show whether spin–orbit coupling has inverted the bands.", "With spin–orbit coupling a gap in r²SCAN is usually too narrow, unless the bands are inverted, so it needn't be nearer the real one than the gap without."], "caution": "Some of these results are doubtful; see the notes after them.", "structure": {"cell": {"a": 10.501, "b": 5.671, "c": 13.062, "beta": 123.69}, "sites": [["Am", "4e", 0.2461, 0.1068, 0.282], ["P", "4e", 0.004, 0.0444, 0.5854], ["P", "4e", 0.0366, 0.2042, 0.8585], ["P", "4e", 0.2129, 0.0561, 0.04], ["P", "4e", 0.2196, 0.7054, 0.9692], ["P", "4e", 0.3621, 0.5955, 0.2795], ["P", "4e", 0.4185, 0.5688, 0.1404], ["P", "4e", 0.42, 0.2244, 0.0623]], "relaxed_in": "r²SCAN", "starting_structure": "a guess, made by putting other elements into another crystal's structure, with its cell estimated from like compounds, by learned potentials and a fit to DFT's volumes"}, "values": {"magnetic_order": "antiferromagnetic", "kind_of_order_is_decided_in_this_method": true, "net_moment_μB_per_formula_unit": 0.0, "site_moments_μB": {"Am": [6.37, -6.37]}, "with_spin_orbit": {"sizes_of_spin_moments_μB": {"Am": 6.16}}, "without_it_on_the_same_k_points": {"sizes_of_spin_moments_μB": {"Am": 6.37}}, "list_of_orders": [{"order": "the ground state's order (spins opposed in all of the Am–Am pairs at 5.35 Å, none at 5.54 Å and none at 6.34 Å)", "energy_meV_per_magnetic_atom": -4.4}, {"order": "spins opposed in all of the Am–Am pairs at 5.35 Å, none at 5.54 Å and all at 6.34 Å", "energy_meV_per_magnetic_atom": -3.4}, {"order": "spins opposed in all of the Am–Am pairs at 5.35 Å, all at 5.54 Å and all at 6.34 Å", "energy_meV_per_magnetic_atom": -3.1}, {"order": "spins opposed in none of the Am–Am pairs at 5.35 Å, none at 5.54 Å and all at 6.34 Å", "energy_meV_per_magnetic_atom": -3.0}, {"order": "parallel spins", "energy_meV_per_magnetic_atom": 0}]}, "ground_state": {"method": "r²SCAN", "program": "dft", "energy_above_hull_meV_per_atom": 0}, "notes_on_the_results": {"notes": ["By their coarse meshes of k-points, the list's energies can be several meV off.", "Spins are opposed in all of the Am–Am pairs at 5.35 Å and in none at 5.54 Å. The spins form (100) layers 4.4 Å apart, two up and two down.", "This is the lowest state found from 13 collinear starts. The list's distances and energies, per Am, are from rougher runs with fewer k-points, on the structure relaxed from parallel spins. With the full k-points, and relaxed only where that promised a gain, this state lies 4.4 meV per Am below parallel spins. Relaxing this order promised next to no gain, so its structure is the one to which the parallel start relaxed. The list leaves out further states, from −1.5 up.", "In r²SCAN, a gap as narrow as this crystal's is often half the real one, or less."]}}